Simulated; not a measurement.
{"formula": "C15H6CuN7S", "space_group": "Pmn2_1", "property": "band gap under pressure", "method": {"name": "r²SCAN+rVV10, from cells of slightly less and more volume with the shape and atoms relaxed, at 0 K", "program": "dft", "known_error": "In our tests of r²SCAN on nine mostly stiff crystals without moments, the gap's dE/d ln V was on average 1.0 eV from the measured one and its dE/dP 7 meV per GPa, though a soft crystal's error per GPa can be many times that."}, "notes": ["Its molecules, chains or layers are only weakly bound to one another, so the modulus, and any slope per GPa, is rough.", "The remaining notes are on the crystal's structure and ground state.", "r²SCAN+rVV10 puts Cu's and Ag's filled d levels too high, so such a compound's gap is typically 0.6 to 1.1 eV too narrow, and can close."], "caution": "Some of these results are doubtful; see the notes after them.", "values": {"gap_slope_with_pressure_meV_per_GPa": -47.0, "gap_slope_with_log_volume_eV": 0.76, "least_direct_gap_slope_with_log_volume_eV": 0.72, "hydrostatic_bulk_modulus_GPa": 16.2}, "structure": {"cell": {"a": 22.631, "b": 6.051, "c": 5.285}, "sites": [["Cu", "2a", 0, 0.0507, -0.0098], ["C", "2a", 0, 0.5704, 0.182], ["C", "4b", 0.0868, 0.9434, 0.6056], ["C", "4b", 0.1061, 0.2767, 0.7984], ["C", "4b", 0.1323, 0.9763, 0.4323], ["C", "4b", 0.1441, 0.8159, 0.2438], ["C", "4b", 0.153, 0.3221, 0.6385], ["C", "4b", 0.1662, 0.171, 0.4483], ["C", "4b", 0.2126, 0.2089, 0.2724], ["N", "2a", 0, 0.7546, 0.112], ["N", "4b", 0.0733, 0.0924, 0.7832], ["N", "4b", 0.154, 0.6876, 0.0876], ["N", "4b", 0.2492, 0.2369, 0.1236], ["H", "4b", 0.0607, 0.7933, 0.5997], ["H", "4b", 0.0943, 0.3922, 0.9464], ["H", "4b", 0.1787, 0.4715, 0.6628], ["S", "2a", 0, 0.3208, 0.3006]], "relaxed_in": "r²SCAN+rVV10", "starting_structure": "a measured one from the Crystallography Open Database"}, "ground_state": {"method": "r²SCAN+rVV10", "program": "dft", "energy_above_hull_meV_per_atom": 350, "band_gap_eV": 0.85, "magnetic_order": "none"}, "notes_on_the_results": {"notes": ["With 2% less and more volume (steps of 0.02 in ln V), and the shape and atoms relaxed, the pressure changes by +0.35 and −0.30 GPa, which is a bulk modulus of 16.2 GPa. Each 1% of volume changes a by 0.48%, b by 0.09% and c by 0.42%.", "The r²SCAN+rVV10 gap changes by −16 meV when squeezed and by +14 meV when stretched, so dE/d ln V is 0.76 eV and dE/dP is −47.0 meV per GPa.", "The least direct gap changes by −15 meV when squeezed and by +13 meV when stretched, so its dE/d ln V is 0.72 eV and its dE/dP is −44.4 meV per GPa.", "A slope of under 1 eV in the volume is within the method's error, so even its sign is unsure."]}, "run_times": {"this_property": ["r²SCAN+rVV10 relaxation in a fixed cell, 8 runs (60 atoms, 60 k-points): from 36 s (1 step) to 1.8 min (8 steps) on 16 vCPUs (AMD EPYC), summing to 9.5 min.", "r²SCAN+rVV10 single point with band energies, 3 runs (60 atoms, 32 k-points): from 32 s (bands at 33 k-points) to 36 s (bands at 38 k-points) on 16 vCPUs (AMD EPYC), summing to 1.7 min.", "Together these used 3.0 vCPU-hours."]}}